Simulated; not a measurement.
{"formula": "Mn3B4", "space_group": "Immm", "property": "a structure, formation energy and energy above competing phases from up to four learned potentials", "method": {"name": "a look by learned potentials, starting from the crystal as relaxed in r²SCAN", "program": "UPET 0.3.1; MACE 0.3.16; ASE 3.30", "run_in": "the learned potential PET-OMATPES", "as_run": ["Learned potentials relaxed the crystal again, with its symmetry kept, so the structure and all values here come from their relaxations and not from DFT's. They give no moments and no gap. This is PET-OMATPES's structure."], "in_general": "Up to four learned potentials, and not DFT, relax the crystal, its elements and its likeliest competing phases: PET-MAD 1.6 and PET-OMATPES, which learned r²SCAN, and PET-OMat and MACE-MPA-0, which learned PBE. The first that suits it gives the values. None has dispersion or tells magnetic orders apart. For nine in ten dense, nonmagnetic crystals, volume was within 1% of r²SCAN's, and energy above competing phases within 25 meV per atom. ASE relaxes each structure, and our own scripts compare their energies. A gas is taken as a solid, with a fixed correction to r²SCAN's gas in the potentials that learned that functional.", "caveats": ["In our tests against r²SCAN, PET-OMATPES's formation energies were typically 0.05 eV too low for each Mn (with a scatter of 0.07)."]}, "notes": ["potential | learned from | space group | volume (Å³ per atom) | formation energy (eV per atom) | height above the lowest mixture (meV per atom)", "In our tests against r²SCAN, PET-OMATPES's formation energies were typically 0.05 eV too low for each Mn (with a scatter of 0.07).", "Fixed settings of the potentials' relaxations of a crystal and its competing phases, unless a run says otherwise: BFGS moves the atoms and the cell together, in steps of up to 0.15 Å, until the forces are under 0.003 eV/Å or ten energies in a row lie within 0.04 meV per atom. It stops after 300 steps, or fewer in a cell of over 20 atoms, and has then settled only if its energy moved by under 2 meV per atom in the last fifth of those steps."], "caution": "Some of these results are doubtful; see the notes after them.", "values": {"volume_in_a_learned_potential_at_its_own_relaxed_structure_in_Å³_per_atom": 8.14, "formation_energy_in_a_learned_potential_at_its_own_relaxed_structures_in_eV_per_atom": -0.434, "energy_above_competing_phases_in_a_learned_potential_at_its_own_relaxed_structures_in_meV_per_atom": 28}, "structure": {"cell": {"a": 2.943, "b": 3.004, "c": 12.876}, "sites": [["Mn", "2a", 0, 0, 0], ["Mn", "4j", 0.5, 0, 0.1873], ["B", "4i", 0, 0, 0.4334], ["B", "4j", 0.5, 0, 0.3585]], "relaxed_in": "r²SCAN", "starting_structure": "a measured one from the Crystallography Open Database"}, "notes_on_the_results": {"notes": ["Learned potentials relaxed the crystal again, with its symmetry kept, so the structure and all values here come from their relaxations and not from DFT's. They give no moments and no gap. This is PET-OMATPES's structure.", "Relaxed Mn₃B₄: space group Immm, 7 atoms in the primitive cell, 8.14 Å³ per atom, 6.06 g/cm³", "{\"group\": \"Immm\", \"cell\": {\"a\": 2.951, \"b\": 2.998, \"c\": 12.879}, \"sites\": [[\"Mn\", \"2a\", 0, 0, 0], [\"Mn\", \"4j\", 0.5, 0, 0.1875], [\"B\", \"4i\", 0, 0, 0.4334], [\"B\", \"4j\", 0.5, 0, 0.359]]}", "Neighbours: Mn1 has 12 B (8 at 2.27 and 4 at 2.35 Å) and 8 Mn (4 at 2.83, 2 at 2.95 and 2 at 3.00 Å). Mn2 has 7 B (2 at 2.16, 4 at 2.19 and 1 at 2.21 Å) and 10 Mn at 2.65 to 3.00 Å. B1 has 3 B (1 at 1.71 and 2 at 1.76 Å) and 6 Mn (2 at 2.16 and 4 at 2.27 Å). B2 has 2 B at 1.76 Å (114° apart) and 7 Mn (4 at 2.19, 1 at 2.21 and 2 at 2.35 Å).", "PET-OMATPES | r²SCAN | Immm | 8.14 | −0.434 | 28", "PET-OMat | PBE | Immm | 7.90 | −0.404 | 32", "MACE-MPA-0 | PBE | Immm | 7.54 | −0.453 | 33", "Each potential's energies are on its own scale. It relaxed the elements too, and the listed phases that were likeliest to compete: 9 compounds of other formulas. In PET-OMATPES the energy above these competing phases is 28 meV per atom, which is the height above the mixture.", "PET-MAD is left out, since it learned from calculations without spin. Given the above, the following numbers count as no result, and can be far off. PET-MAD gave a volume of 7.53 Å³ per atom, a formation energy of −0.361 eV per atom and a height of 69 meV per atom above the lowest mixture.", "In PET-OMATPES and MACE-MPA-0, the lowest mixture is 76% MnB (structure by analogy, space group Cmcm) and 24% MnB₄ (from the Materials Project, space group Pnnm), by atoms. In PET-OMat, it is 76% MnB (from the Materials Project, space group Pnma) and 24% MnB₄ (from the Materials Project, space group Pnnm), by atoms. In PET-MAD, it is 76% MnB (structure by analogy, space group Cmcm) and 24% MnB₄ (from the Materials Project, space group P2_1/c), by atoms.", "Relaxing the crystal took 11 steps in PET-OMATPES (from PET-OMat's result), 12 steps in PET-OMat and 14 steps in MACE-MPA-0."]}, "run_times": {"this_calculation": ["The learned potentials MACE-MPA-0, PET-MAD, PET-OMat and PET-OMATPES, relaxation in each, 14 runs: from 22 s (4 atoms) to 47 s (20 atoms) on 4 vCPUs, summing to 6.8 min."]}}